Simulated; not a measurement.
{"formula": "Sc6NiGe2", "space_group": "P-62m", "property": "electric field gradients and quadrupole couplings", "method": {"name": "r²SCAN", "program": "our DFT code", "known_error": "In our tests on 74 crystals, none a known magnet or with a U, 83 quadrupole couplings lay typically 10% from the measured ones, but small ones can be far off, and in four salts with nearly degenerate d orbitals Fe's Mössbauer splittings were mostly 1.6 to 3 times too large."}, "notes": ["The gradients are for atoms at rest. Vzz is the tensor's principal value of largest size. A coupling is the size of eQVzz/h, for the isotope's tabulated quadrupole moment Q (Stone, IAEA, INDC(NDS)-0833, 2021). A site's number counts its element's sites in the structure's order.", "The gradient at Ni is less sure than the known error says. In our repeats of gradients over 0.3 × 10²¹ V/m² that passed our other checks, our DFT code's and VASP's sizes differed by over a quarter at 17 of 48 sites of Ni and 12 of 44 of Ir, against 4% of all others.", "The gradients are those of the magnetic state, whose order, uneven filling of the orbitals or slight distortion can give a site a gradient or an asymmetry that the structure's symmetry forbids. Where it makes a site's atoms differ, the largest is given. An NQR line leaves out the hyperfine field of that order, which would split it.", "The remaining notes are on the crystal's structure and ground state.", "r²SCAN can give a metal moments that are too large, or that the real one lacks, and can choose the wrong order."], "caution": "Some of these results are doubtful; see the notes after them.", "structure": {"cell": {"a": 7.433, "c": 3.782}, "sites": [["Sc", "3f", 0.4059, 0, 0], ["Sc", "3g", 0.7512, 0, 0.5], ["Ni", "1a", 0, 0, 0], ["Ge", "2d", "1/3", "2/3", 0.5]], "relaxed_in": "r²SCAN", "starting_structure": "a calculated one from the Open Quantum Materials Database"}, "values": {"sites": {"Sc1": {"Vzz_1e21_V_per_m2": 0.34, "asymmetry": 0.37, "Vzz_axis": "at right angles to c", "isotope": "45Sc", "quadrupole_coupling_size_MHz": 1.82, "highest_NQR_line_MHz": 0.384}, "Sc2": {"Vzz_1e21_V_per_m2": -0.83, "asymmetry": 0.79, "Vzz_axis": "at right angles to c", "isotope": "45Sc", "quadrupole_coupling_size_MHz": 4.44, "highest_NQR_line_MHz": 0.888}, "Ni": {"Vzz_1e21_V_per_m2": 5.99, "asymmetry": 0.0, "isotope": "61Ni", "quadrupole_coupling_size_MHz": 23.4, "highest_NQR_line_MHz": 11.7}, "Ge": {"Vzz_1e21_V_per_m2": 4.03, "asymmetry": 0.0, "isotope": "73Ge", "quadrupole_coupling_size_MHz": 19.1, "highest_NQR_line_MHz": 3.18}}}, "ground_state": {"method": "r²SCAN", "program": "our DFT code", "energy_above_hull_meV_per_atom": 43, "magnetic_order": "ferromagnetic"}, "notes_on_the_results": {"notes": ["At Ni and Ge, a coarser mesh of k-points may change the gradient by up to a quarter, or by 0.04 × 10²¹ V/m² where it is small."]}, "run_times": {"this_property": ["Our DFT code, r²SCAN single point with electric field gradients, 2 runs (9 atoms, spin-polarised): 65 s (1,377 k-points) and 79 s (2,662 k-points) on 16 vCPUs (AMD EPYC)."]}}